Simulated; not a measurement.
{"formula": "NH4CsBr2", "space_group": "I4_1/amd", "property": "refractive index and optical absorption", "method": {"name": "r²SCAN by independent particles, moved to HSE06's gap, without excitons, local fields, phonons or spin–orbit coupling", "program": "dft", "known_error": "In our tests on 54 crystals with direct gaps over 1.2 eV, it missed the refractive index measured below the gap by 3% on average, while Abbe numbers were about a quarter too high, and absorption near the edge was often only half the measured."}, "notes": ["The onsets rest on HSE06's gap, which is too narrow in such halides, and leave out excitons, which lower a real edge and so take back part of that error. In our tests on five, that gap lay from 1.5 eV under the measured edge of absorption to 0.3 above it.", "The remaining notes are on the crystal's structure and ground state.", "The gap in r²SCAN is typically 20 to 30% too narrow, by our tests."], "caution": "Some of these results are doubtful; see the notes after them.", "structure": {"origin_choice": 2, "cell": {"a": 7.062, "c": 14.272}, "sites": [["Cs", "4a", 0, 0.75, 0.125], ["N", "4b", 0, 0.25, 0.375], ["H", "16h", 0, 0.1311, 0.4161], ["Br", "8e", 0, 0.25, 0.1391]], "relaxed_in": "r²SCAN", "starting_structure": "a calculated one from the Alexandria database"}, "values": {"refractive_index_at_long_wavelengths": 1.6, "electronic_permittivity": 2.57, "refractive_index_at_589_nm": 1.63, "refractive_index_at_589_nm_by_polarisation": {"across c": 1.63, "along c": 1.62}, "birefringence_at_long_wavelengths": 0.015, "birefringence_at_589_nm": 0.016, "abbe_number": 35, "onset_of_direct_absorption_at_1_per_μm_eV": 5.25, "onset_above_band_gap_eV": 0.05, "onset_of_direct_absorption_at_10_per_μm_eV": 5.98, "direct_absorption_at_589_nm_per_μm": 0, "efficiency_of_an_ideal_solar_cell_0.5_μm_thick_by_direct_absorption_percent": 0.0}, "ground_state": {"method": "r²SCAN", "program": "dft", "energy_above_hull_meV_per_atom": 30, "magnetic_order": "none"}, "notes_on_the_results": {"notes": ["Every transition is moved up by 0.63 eV, which makes the least direct gap 5.19 eV, as in HSE06. That is also its band gap.", "The transition across r²SCAN's least direct gap, at Γ, is forbidden or nearly so: its Kane energy 2|p|²/m is under 0.01 eV. The first transition at that point whose mean Kane energy is 1 eV or more lies 0.04 eV higher.", "The polarisations' onsets lie close together: their spread, from where one reaches 1 per μm to where all do, is 0.02 eV.", "Up to 12 eV, the mean ε₂, smoothed by 0.1 eV, has peaks of 3.5 at 7.9 eV and 4.0 at 9.6 eV.", "Spin–orbit coupling, which is left out, narrows the least direct gap by 0.15 eV, and may move the onsets by as much."]}, "run_times": {"this_property": ["HSE06 single point with band energies (16 atoms, 16 k-points, bands at 2 k-points): 13 s on 16 vCPUs (Intel Xeon).", "r²SCAN single point with independent-particle optics (16 atoms, 75 k-points, 99 bands, k·p interpolation between the k-points): 44 s on 4 vCPUs (Intel Xeon).", "r²SCAN single point with independent-particle optics (16 atoms, 75 k-points, 1 k-point for the optics, 39 empty bands): 19 s on 4 vCPUs (Intel Xeon).", "Together these used 7.7 vCPU-minutes."]}}